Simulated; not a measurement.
{"formula": "CsVO2(NO3)2", "space_group": "P2_12_12_1", "property": "relaxed structure and formation energy", "method": {"name": "r²SCAN", "program": "dft", "known_error": "On oxides and halides in our tests, it missed measured formation enthalpies by 0.07 eV per atom and volumes by 1% on average. Its competing phases and elements may have used any of our builds. Put on one zero, their energies agreed within 0.13 meV per atom in nine of ten, but about one magnetic run in fifty ended in another state."}, "notes": ["The hull is built from a list of measured and predicted phases of these elements, in the same method. Most of those were relaxed by a learned potential and then loosely by DFT, which in a few left the potential's cell as it was.", "In our tests the cohesive energies of 22 transition metals missed by 0.4 eV per atom on average, and a compound carries its elements' errors in proportion.", "A label such as N1 counts that element's sites, in the structure's order.", "The formation energy is relative to bcc Cs, bcc V, N₂ molecules and O₂ molecules.", "Our list of phases has no other structure of this formula, so none was compared.", "The gap in r²SCAN is typically 20 to 30% too narrow, by our tests."], "structure": {"cell": {"a": 6.487, "b": 7.883, "c": 15.375}, "sites": [["Cs", "4a", 0.2475, 0.1425, 0.156], ["V", "4a", 0.1685, 0.6858, 0.9755], ["N", "4a", 0.1306, 0.0091, 0.8891], ["N", "4a", 0.1319, 0.6176, 0.1567], ["O", "4a", 0.1023, 0.7711, 0.1547], ["O", "4a", 0.1072, 0.0551, 0.9647], ["O", "4a", 0.1019, 0.2112, 0.5146], ["O", "4a", 0.1218, 0.1024, 0.8255], ["O", "4a", 0.1269, 0.5296, 0.2222], ["O", "4a", 0.1671, 0.8477, 0.8737], ["O", "4a", 0.1706, 0.539, 0.0828], ["O", "4a", 0.2142, 0.5289, 0.9153]], "relaxed_in": "r²SCAN", "before_relaxation": {"source": "a calculated one from the Materials Project", "space_group": "P2_12_12_1", "cell": {"a": 6.712, "b": 8.064, "c": 15.558}, "sites": [["Cs", "4a", 0.2492, 0.1489, 0.1571], ["V", "4a", 0.1495, 0.6892, 0.9771], ["N", "4a", 0.1274, 0.0115, 0.8906], ["N", "4a", 0.1322, 0.6274, 0.159], ["O", "4a", 0.091, 0.7775, 0.1543], ["O", "4a", 0.0946, 0.0558, 0.9658], ["O", "4a", 0.1145, 0.214, 0.5131], ["O", "4a", 0.1318, 0.1054, 0.8275], ["O", "4a", 0.1432, 0.5459, 0.2262], ["O", "4a", 0.1593, 0.8511, 0.8748], ["O", "4a", 0.1653, 0.5456, 0.0856], ["O", "4a", 0.1865, 0.5307, 0.9158]]}}, "values": {"formation_energy_eV_per_atom": -1.237, "energy_above_hull_meV_per_atom": 0, "cohesive_energy_eV_per_atom": 4.38, "band_gap_eV": 1.8, "gap_is_direct": true, "least_direct_gap_eV": 1.8, "density_g_per_cm3": 2.87, "volume_Å3_per_atom": 16.38, "magnetic_order": "none", "dimensions_of_bonding": 3, "is_polar": false, "nearest_neighbours_Å": {"N–O": 1.22, "V–O": 1.57, "Cs–O": 3.08}, "neighbours": {"Cs": "9 O at 3.08 to 3.49 Å [1 more O at 3.67 Å]", "V": "5 O (1 at 1.57 and 4 at 1.77 to 2.02 Å)", "N1 and N2": "3 O at 1.22 to 1.32 Å", "O1 and O2": "1 N at 1.23 Å and 1 Cs at 3.08 to 3.15 Å", "O3": "2 V at 1.77 and 1.80 Å (154° apart)", "O4 and O5": "1 N at 1.22 Å and 2 Cs at 3.17 to 3.35 Å", "O6 and O7": "1 N at 1.32 Å, 1 V at 2.01 to 2.02 Å (N–O–V 116 to 118°) and 1 Cs at 3.36 to 3.39 Å", "O8": "1 V at 1.57 Å and 1 Cs at 3.49 Å"}, "shortest_distances_of_other_pairs_Å": {"V–V": 3.48, "Cs–N": 3.77}, "lowest_mixture_of_other_formulas": [{"formula": "CsNO3", "space_group": "P3_1", "share_of_atoms": 0.417, "formation_energy_eV_per_atom": -1.072}, {"formula": "VO(NO3)3", "space_group": "P2_1/c", "share_of_atoms": 0.389, "formation_energy_eV_per_atom": -0.764, "structure_is_from": "the Materials Project"}, {"formula": "V2O5", "space_group": "P4/n", "share_of_atoms": 0.194, "formation_energy_eV_per_atom": -2.478, "structure_is_from": "our own calculations"}], "energy_above_that_mixture_meV_per_atom": -11}, "notes_on_the_results": {"notes": ["DFT reaches this structure both by itself and after a learned potential has taken the relaxation's first steps. No distortion of lower symmetry was looked for, except any that an order of spins or orbitals brings, so the crystal may be unstable against one.", "Through its 5 O, V shares corners with 2 V (V–O–V 154°) and 2 N. Through its 3 O, each N shares a corner with 1 V. That count leaves out Cs.", "The V₂O₅ in the mixture lies 12 meV per atom below a measured form, which is in space group Pmmn (COD 2020756).", "The relaxed crystal is itself among the listed phases, one from the Materials Project, and the Materials Project or the COD lists a sample in its space group.", "No moments survive from a start with parallel spins.", "The band gap is direct, at Γ."]}, "run_times": {"relaxation_and_ground_state": ["The learned potential PET-OMat, first guess at the structure, which DFT may not use (48 atoms): 17 s on 4 vCPUs (AMD EPYC).", "r²SCAN single point, 3 runs (48 atoms): from 13 s (12 k-points, spin-polarised) to 37 s (48 k-points) on 16 vCPUs, summing to 80 s.", "r²SCAN relaxation, 2 runs (48 atoms): 21 s (8 k-points, 8 steps) and 60 s (12 k-points, 10 steps) on 16 vCPUs (Intel Xeon).", "r²SCAN single point with band energies, 2 runs (48 atoms, 12 k-points): 8 s (bands at 4 k-points) and 43 s (bands at 22 k-points) on 16 vCPUs.", "Together these used 58 vCPU-minutes."]}}